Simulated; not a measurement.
{"formula": "Y2Ni5Cu5", "space_group": "Pmmm", "property": "relaxed structure and formation energy", "method": {"name": "r²SCAN", "program": "dft", "known_error": "On alloys and other crystals with few anions or none in our tests, it missed measured formation enthalpies by 0.05 eV per atom and volumes by 1.5% on average. Its competing phases and elements may have used any of our builds. Put on one zero, their energies agreed within 0.13 meV per atom in nine of ten, but about one magnetic run in fifty ended in another state."}, "notes": ["A learned potential took the relaxation's first steps, and DFT finished it. No distortion of lower symmetry was looked for, except any that an order of spins or orbitals brings, so the crystal may be unstable against one.", "The hull is built from a list of measured and predicted phases of these elements, in the same method. Most of those were relaxed by a learned potential and then loosely by DFT, which in a few left the potential's cell as it was.", "In our tests the cohesive energies of 22 transition metals missed by 0.4 eV per atom on average, and a compound carries its elements' errors in proportion.", "The states at the Fermi level are averaged over about 0.1 eV.", "A label such as Y1 counts that element's sites, in the structure's order.", "The formation energy is relative to hcp Y (ferromagnetic in r²SCAN, unlike the real metal; the moments lower that metal by about 40 meV per Y atom), ferromagnetic fcc Ni and fcc Cu."], "values": {"formation_energy_eV_per_atom": -0.252, "energy_above_hull_meV_per_atom": 0, "cohesive_energy_eV_per_atom": 4.5, "band_gap_eV": 0.0, "states_at_fermi_level_per_eV_per_atom": 0.36, "unenhanced_sommerfeld_coefficient_mJ_per_K2_per_mol_of_atoms": 0.84, "density_g_per_cm3": 7.93, "volume_Å3_per_atom": 13.76, "magnetic_order": "none", "dimensions_of_bonding": 3, "is_polar": false, "nearest_neighbours_Å": {"Ni–Ni": 2.42, "Ni–Cu": 2.43, "Y–Ni": 2.8}, "neighbours": {"Y1": "6 Ni (4 at 2.82 and 2 at 2.86 Å) and 12 Cu at 3.16 Å", "Y2": "10 Ni (4 at 2.80, 2 at 2.83 and 4 at 3.16 Å) and 8 Cu at 3.15 Å", "Ni1": "4 Ni at 2.42 Å, 4 Cu at 2.43 Å and 4 Y at 3.16 Å [icosahedron]", "Ni2": "5 Ni (2 at 2.42, 1 at 2.73 and 2 at 2.85 Å), 4 Cu at 2.45 Å and 3 Y (2 at 2.80 and 1 at 2.86 Å)", "Ni3": "6 Cu (2 at 2.44 and 4 at 2.45 Å), 3 Ni (1 at 2.79 and 2 at 2.85 Å) and 3 Y (2 at 2.82 and 1 at 2.83 Å)", "Cu1": "4 Ni at 2.44 Å, 4 Cu at 2.45 Å and 4 Y at 3.16 Å [icosahedron]", "Cu2": "5 Ni (1 at 2.43 and 4 at 2.45 Å), 3 Cu (1 at 2.44, 1 at 2.45 and 1 at 2.46 Å) and 4 Y (2 at 3.15 and 2 at 3.16 Å) [icosahedron]"}, "shortest_distances_of_other_pairs_Å": {"Y–Y": 3.99}, "lowest_mixture_of_other_formulas": [{"formula": "YNi2Cu3", "space_group": "P6/mmm", "share_of_atoms": 0.833, "formation_energy_eV_per_atom": -0.243, "structure_is_by_analogy": true}, {"formula": "YNi5", "space_group": "P6/mmm", "share_of_atoms": 0.167, "formation_energy_eV_per_atom": -0.292, "structure_is_from": "the Materials Project"}], "energy_above_that_mixture_meV_per_atom": -1}, "structure": {"cell": {"a": 3.989, "b": 4.901, "c": 8.446}, "sites": [["Y", "1a", 0, 0, 0], ["Y", "1g", 0, 0.5, 0.5], ["Ni", "1d", 0.5, 0, 0.5], ["Ni", "2q", 0, 0, 0.3386], ["Ni", "2r", 0, 0.5, 0.1654], ["Cu", "1f", 0.5, 0.5, 0], ["Cu", "4v", 0.5, 0.2494, 0.2514]], "relaxed_in": "r²SCAN", "before_relaxation": {"source": "a calculated one from the Open Quantum Materials Database", "space_group": "Pmmm", "cell": {"a": 4.032, "b": 4.932, "c": 8.514}, "sites": [["Y", "1a", 0, 0, 0], ["Y", "1g", 0, 0.5, 0.5], ["Ni", "1d", 0.5, 0, 0.5], ["Ni", "2q", 0, 0, 0.3379], ["Ni", "2r", 0, 0.5, 0.1652], ["Cu", "1f", 0.5, 0.5, 0], ["Cu", "4v", 0.5, 0.2495, 0.2514]]}}, "notes_on_the_results": {"notes": ["Another structure of this formula, one from the Materials Project in space group Pmmm too, lies 3 meV per atom above the crystal, which counts as a tie, and has nearly the same volume.", "No lower state came from starting with parallel or opposed spins."]}, "run_times": {"relaxation_and_ground_state": ["The learned potential PET-OMat, first guess at the structure, which DFT may not use (12 atoms): 9 s on 4 vCPUs (AMD EPYC).", "r²SCAN single point, 10 runs (12 atoms): from 12 s (180 k-points, light settings) to 35 s (180 k-points, spin-polarised, light settings) on 4 vCPUs (AMD EPYC), summing to 4.1 min.", "r²SCAN single point, 3 runs (24 atoms, spin-polarised, light settings): from 22 s to 31 s (both of those: 112 k-points) on 16 vCPUs (AMD EPYC), summing to 78 s.", "r²SCAN relaxation (12 atoms, 252 k-points, 7 steps): 15 s on 16 vCPUs (AMD EPYC).", "r²SCAN single point with band energies (12 atoms, 280 k-points, bands at 244 k-points): 18 s on 16 vCPUs (AMD EPYC).", "Together these used 47 vCPU-minutes."]}}